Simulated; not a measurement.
{"formula": "FeV2O6", "space_group": "P-1", "property": "Bader charges", "method": {"name": "r²SCAN+U (U = 2.5 eV on Fe and 1 eV on V), with Bader's analysis of the density", "program": "our DFT code", "known_error": "In our tests on over 100 crystals, our DFT code's and VASP's mean charges of an element differed by 0.01 e in the median, and by about 0.3 e at most, in perchlorates, where our DFT code's match a calculation with all the electrons."}, "notes": ["Sites are numbered by element in the order of the structure's list, and are given only where an element's atoms differ by 0.05 e or more.", "A Bader charge is not an oxidation state: in a salt it's usually smaller, and in an alloy it also counts how the atoms share the space.", "Our own script averages the atoms' charges, and gives any maximum of the density on a bond between two like atoms of a non-metal or metalloid to those atoms.", "The remaining notes are on the crystal's structure and ground state.", "In our tests on oxides, the gap in r²SCAN with a U missed measured ones by 0.5 eV on average, and was about as often too wide as too narrow.", "r²SCAN+U can choose the wrong magnetic order, or give one to a crystal that really has none."], "values": {"mean_charges_e": {"Fe": 1.62, "V": 2.32, "O": -1.04}, "charges_of_unlike_sites_e": {"O1": -1.07, "O2": -1.08, "O3": -1.07, "O4": -1.02, "O5": -1.13, "O6": -1.13, "O7": -0.89, "O8": -0.85, "O9": -1.13}, "mean_basin_volumes_Å3": {"Fe": 8.8, "V": 6.9, "O": 13.1}}, "structure": {"cell": {"a": 4.849, "b": 7.239, "c": 8.864, "alpha": 102, "beta": 89.95, "gamma": 93.77}, "sites": [["Fe", "1a", 0, 0, 0], ["Fe", "2i", 0.012, 0.0168, 0.6679], ["V", "2i", 0.1214, 0.5803, 0.7632], ["V", "2i", 0.4579, 0.7107, 0.106], ["V", "2i", 0.4589, 0.7109, 0.4697], ["O", "2i", 0.1083, 0.8173, 0.7989], ["O", "2i", 0.1741, 0.8421, 0.4801], ["O", "2i", 0.1773, 0.8438, 0.1406], ["O", "2i", 0.1975, 0.5234, 0.2525], ["O", "2i", 0.3001, 0.5276, 0.9229], ["O", "2i", 0.3, 0.524, 0.5855], ["O", "2i", 0.3446, 0.1676, 0.9907], ["O", "2i", 0.3454, 0.1691, 0.3934], ["O", "2i", 0.3691, 0.2203, 0.7018]], "relaxed_in": "r²SCAN+U (U = 2.5 eV on Fe and 1 eV on V)", "starting_structure": "a guess, made by putting other elements into another crystal's structure, and relaxing or resizing it with learned potentials"}, "ground_state": {"method": "r²SCAN+U", "program": "our DFT code", "energy_above_hull_meV_per_atom": 26, "magnetic_order": "antiferromagnetic"}, "notes_on_the_results": {"notes": ["The remaining notes are on the crystal's structure and ground state.", "Another structure of this formula, one from the Materials Project in space group C2/c, lies 11 meV per atom below the crystal."]}, "run_times": {"this_property": ["Our DFT code, r²SCAN+U single point with Bader charges (54 atoms, 96 k-points, spin-polarised): 17 min on 16 vCPUs (Intel Xeon)."]}}